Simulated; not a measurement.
{"fragment": "N2H4", "formula": "H4N2", "covered_by": "(EtCp)*, 3 in the cell, or 1.7 a nm²", "abbreviations": {"EtCp": "ethylcyclopentadienyl, C7H9"}, "face": "Rh(211)", "about": "Part of a network of reactions for the thermal atomic layer deposition of Rh on itself. The slab was cut from the crystal at rev-vdW-DF2's lattice (a = 3.811 Å), and is 8.4 Å thick, with its lowest 50% of atoms held. It has (111) terraces three atoms wide, between (100) steps. In rev-vdW-DF2's tests of this slab with Cl, CO and an adatom, a finer k-mesh than the energies' moved an energy of adsorption by up to 0.02 eV (1.3%), a wider cell (where the site was the same) by 0.006 eV (0.4%), and more held layers by 0.03 eV (1.7%), where the percentages are of those energies' mean size. The clean slab has no moment in rev-vdW-DF2, but r²SCAN+rVV10 has a magnetic state that is 2 meV an atom lower, which isn't used.", "method": "Plane-wave PAW DFT in our DFT code. rev-vdW-DF2 made the structures and vibrations, from starts that learned potentials proposed, and r²SCAN+rVV10, optB88-vdW and RPBE are single points on those structures. optB88-vdW is close kin to rev-vdW-DF2, so their agreement shows little. RPBE has no dispersion, so it binds large fragments too weakly, to the slab and to each other. A star marks what is adsorbed. Energies are electronic, with no zero-point energy unless they say so. PET-MAD ran with D3 dispersion. The slab is Rh120, with its lowest 60 atoms held, in a cell of 1.78 nm² by 25 Å, with a dipole correction. Its k-mesh is 2×2 shifted for structures and 2×2 shifted for energies, which are extrapolated from a Gaussian smearing of 0.2 eV. Each energy had a search for lower electronic states. rev-vdW-DF2's also tested for a magnet, and the other methods have spin only where it found one. In a bond or a structure the slab's atoms are marked (s) and the layer's (l), and z is from the slab's highest atom under the layer alone. Atoms count as bonded within 1.22 times the sum of their covalent radii plus 0.1 Å, and hollows of different stacking aren't told apart. Wavenumbers are with the slab held still, so by the reduced mass the stretch of a bond to one of its atoms is too low, by up to about half where that atom is much the lighter. The layer is held still too, so the stretch of a heavy atom's bond to one of its light atoms can be several times too low. The layer's copies are spectators, and whatever the equation names is added to them. Every structure has that same count, which stay whole on the slab but are arranged anew, and its energy is taken against the layer alone, as its own search arranged it, which needn't be the lowest way. What is added can squeeze the spectators into the rest of a small cell, which can cost more than on a wide face at this coverage. Only a metal atom that is added, bare or in a complex, may bond to spectators, and not if one of its ligands is their like. Any other bond to one counts as another species, and so as another step. Whether such a layer would form, or last at a process's temperature, isn't tested here.", "the_layer_alone_in_rev-vdW-DF2": {"copies_by_their_bonds": {"C to 1 Rh (×5)": 3}}, "known_errors": ["Against 9 binding energies of H, O and small molecules on Ru, Rh and Ir, derived from measurements, the mean absolute error was 0.33 eV (29% of the mean size) in rev-vdW-DF2, 0.49 (43%) in r²SCAN+rVV10, 0.33 (29%) in optB88-vdW and 0.29 (25%) in RPBE. In rev-vdW-DF2, all of them were too strong. RPBE's error is mostly that of NH₃ and two alkanes, which it binds too weakly or not at all. In rev-vdW-DF2, 7 differences between them of over 0.2 eV (0.61 on average) were 25% off, and 100% had the right sign. So rev-vdW-DF2 missed our pass mark (0.2 eV and 25%, with differences under 50% off and 85% right in sign). Trends between faces are barely tested. No measured case had a halogen, a precursor or a large ligand, or was on Mo or a compound.", "That check is of clean faces. Among spectators only two values were checked, water's binding among O on Ru and CO's barrier to burning among O on Rh (with 0.44 of a layer, against the measured 0.5), and the mean absolute error was 0.18 eV (20% of the mean size) in rev-vdW-DF2, 0.33 (37%) in r²SCAN+rVV10, 0.18 (21%) in optB88-vdW and 0.27 (30%) in RPBE. These are too few for a pass.", "A lower arrangement may exist. A fragment that is no step's reactant has seldom had such a start.", "Of 161 random states and tops on covered faces, a search twice as long from another seed found one lower by over 0.1 eV for 29 (18%), by 1.12 eV at most, and only a higher one for 25. It found one for 1 of the 2 that had none.", "In 14 random cases with no spin in the narrower cells, VASP's r²SCAN+rVV10 gave the saddles' heights over their two ends within 0.008 eV of this program's on average (1.0% of their mean size), and 0.04 eV at worst."], "search": "The learned potential PET-MAD relaxed 66 starts, and then 32 changes to the lowest. Another learned potential relaxed the lowest again. DFT relaxed 4 of the proposed structures.", "reaction": "N2H4(g) → N2H4*", "its_energy_eV": {"covered": {"rev-vdW-DF2": -1.46, "r²SCAN+rVV10": -1.63, "optB88-vdW": -1.45, "RPBE": -0.57, "range": "1.06 eV, 83% of their mean size (0.18 eV without RPBE)", "signs": "agree"}, "clean": {"rev-vdW-DF2": -1.78, "r²SCAN+rVV10": -1.97, "optB88-vdW": -1.76, "RPBE": -0.93}}, "rise_from_the_clean_face_eV": {"rev-vdW-DF2": 0.33, "r²SCAN+rVV10": 0.34, "optB88-vdW": 0.31, "RPBE": 0.36, "range": "0.05 eV, 15% of their mean size (0.03 eV without RPBE)", "signs": "agree"}, "in_rev-vdW-DF2": {"bonded": "N to 1 Rh (×2)", "bonded_on_the_clean_face": "N to 1 Rh (×2)", "bonds_to_the_slab_Å": {"N1–Rh(s)": [2.16], "N4–Rh(s)": [2.17]}, "own_bonds_Å": {"N1–H2": 1.02, "N1–H3": 1.03, "N1–N4": 1.46, "N4–H5": 1.03, "N4–H6": 1.04}, "bader_charge_e": 0.2, "bader_charges_e": {"N1": -0.66, "H2": 0.39, "H3": 0.38, "N4": -0.67, "H5": 0.36, "H6": 0.4}, "work_function_eV": {"the_layer_alone": 3.95, "with_it": 3.46}, "wavenumbers_cm-1": "54 156 160 290 347 497 577 868 1021 1044 1161 1315 1542 1562 3094 3281 3302 3411", "to_the_nearest_spectators_Å": ["H3–H(l) 2.45", "H5–H(l) 2.96", "H5–H(l) 3.74"], "structure_Å": "N1 0.00 0.00 1.90; H2 -0.80 -0.11 2.53; H3 0.84 -0.42 2.32; N4 0.18 1.43 1.65; H5 0.20 1.97 2.52; H6 1.08 1.54 1.15; Rh(s) -0.58 -0.77 -0.03; Rh(s) -1.12 1.91 -0.03; H(l) 3.10 -1.23 1.85; H(l) -0.90 4.72 2.62; H(l) 1.42 5.38 1.59"}, "notes": ["Some of the clean face's values are from a cell of another width."], "run_times": ["a search for a fragment's layers with the learned potential PET-MAD (280 atoms): 9,642 s on 16 vCPUs (AMD EPYC).", "anneals by molecular dynamics, and relaxations with a learned potential, and not DFT (168 atoms): 119 s on one shared H100.", "relaxations with a learned potential, and not DFT, 2 runs (168 to 174 atoms): 2 s each on one shared H100.", "rev-vdW-DF2 relaxation of a slab in our DFT code, 8 runs (168 to 174 atoms): 383 to 1,224 s each on 16 vCPUs (AMD EPYC, Intel Xeon).", "rev-vdW-DF2 single point on a slab in our DFT code, with a search for lower electronic states, 4 runs (168 to 174 atoms): 90 to 868 s each on 16 vCPUs (AMD EPYC, Intel Xeon).", "a search for a fragment's poses with the learned potential PET-MAD (126 atoms): 381 s on 16 vCPUs (AMD EPYC).", "a search for a fragment's poses among spectators with the learned potential PET-MAD (174 atoms): 853 s on 16 vCPUs (Intel Xeon).", "r²SCAN+rVV10 single point on a slab in our DFT code, with a search for lower electronic states, 2 runs (168 to 174 atoms): 288 to 410 s each on 16 vCPUs (AMD EPYC, Intel Xeon).", "optB88-vdW single point on a slab in our DFT code, with a search for lower electronic states, 2 runs (168 to 174 atoms): 98 to 128 s each on 16 vCPUs (AMD EPYC, Intel Xeon).", "RPBE single point on a slab in our DFT code, with a search for lower electronic states, 2 runs (168 to 174 atoms): 90 to 163 s each on 16 vCPUs (AMD EPYC, Intel Xeon).", "rev-vdW-DF2 force constants of an adsorbate by finite differences in our DFT code (174 atoms): 2,463 s on 16 vCPUs (AMD EPYC)."]}